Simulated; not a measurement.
{"material": "Pnma CaZrO₃(010) on Fm-3m Cu(100)", "what": "A dielectric film's permittivity, and the inverse capacitance of its ideal interface, calculated in r²SCAN+rVV10", "check_against_measurements": "The interface capacitance from this method failed its check against measurements, so it is only an ideal, abrupt interface's and shouldn't be taken for a real device's. On six measured capacitors it did worse than guessing, being about 60 m²/F too low for two of amorphous Al₂O₃, for which sapphire stood in, and from 7 too low to 9 too high for the others. The permittivities were far better than guessing, but also missed the bars that were set beforehand: the static one through a few crystals with soft modes, and the electronic one narrowly.", "cell": {"method": "Both lattices are from r²SCAN+rVV10 in VASP, and the electrode is strained to fit the film. This is the pair's smallest fit, whose faces needn't be those that would grow. The learned potential PET-MAD, with D3's dispersion, relaxed 32 placings and chose the endings and how the two lie. r²SCAN+rVV10 in our DFT code then relaxed the stack to 0.01 eV/Å, within any symmetry that it nearly had, and with the electrode's last 3 Å held where that potential left it. The DFT runs have no spin. It wasn't searched for unstable modes, and nothing tests whether the two would react.", "film": {"bulk_lattice_lengths_A": [5.766, 7.999, 5.572], "atoms": 70, "thickness_between_outer_atoms_A": 26.2, "plane_at_the_interface_before_relaxing": "2 Zr and 2 O"}, "electrode": {"bulk_lattice_lengths_A": [3.569, 3.569, 3.569], "atoms": 30, "thickness_between_outer_atoms_A": 8.9, "plane_at_the_interface_before_relaxing": "5 Cu", "strain_in_the_plane": "+2.2% and −1.3%"}, "shortest_distance_across": "1.99 Å, from the electrode's Cu to the film's O"}, "definitions": "The permittivity is along the film's normal. For a film of thickness t, 1/C per area is t/(ε ε₀) plus this one interface's inverse capacitance, and a capacitor's other interface adds its own. t counts from where the film would begin if all its atoms had the density of its middle, and each Å by which that plane is moved into the film adds 11.29/ε m²/F. A negative value only means that the film acts thinner than t. The added oxide thickness is the same quantity in Å of SiO₂. The electrode's imperfect screening is included. A small part of that, the Fermi level's rise within its bands, was worked out from its levels outside the program. Here t counts from 1.07 Å above the electrode's highest atom. Our DFT code's own output counts t from the input's dielectric_boundary, midway between the two sides, and lacks that small part, so it prints another value.", "with_relaxed_ions": {"method": "r²SCAN+rVV10, on 5×5 k-points with 0.15 eV of Gaussian smearing. A charged sheet over the film draws in 3×10¹² electrons per cm², and the values come from a straight line through the potential's change in the film. The ions relax in its field, at 0 K, with the film free along its normal and in shear but clamped in its plane. Constant forces cancel those that the first relaxation left.", "program": "Our DFT code (PAW, 500 eV)", "known_error": "The permittivity was a median of 4% from measurements at room temperature, on 39 crystals, but four of the five measured above 30 came out 18 to 110% too high. The inverse capacitance failed its check, and in trials on about 40 stacks a thicker film, a tighter relaxation or an electrode's finer k-mesh moved it by up to 0.8 m²/F, but for one that then fell into another structure.", "warnings": ["Some of these results are doubtful; see the notes after them."], "errors_from_the_lines_bend_and_any_leak_alone": {"permittivity": 0.6, "inverse_capacitance_m2_per_F": 0.04}, "static_permittivity": 47.1, "inverse_interface_capacitance_m2_per_F": 0.8, "added_oxide_thickness_A": 0.3, "notes_on_the_results": {"warnings": ["The gate stack's results may be inaccurate because the permittivity varies by 1.3% near the middle of the film. Use a thicker film of one material.", "So high a permittivity rests on a soft mode, and is very sensitive to the lattice and the temperature."]}}, "with_frozen_ions": {"method": "r²SCAN+rVV10, on 5×5 k-points with 0.15 eV of Gaussian smearing. A charged sheet over the film draws in 3×10¹² electrons per cm², and the values come from a straight line through the potential's change in the film. The ions are frozen.", "program": "Our DFT code (PAW, 500 eV)", "known_error": "The permittivity was 5% too high on average, against 36 measured crystals. This inverse capacitance wasn't compared with measurements. A k-mesh twice as fine moved it by up to 0.3 m²/F on ten electrodes. VASP repeated it within 0.5 on five of the six stacks that had a value in both codes.", "errors_from_the_lines_bend_and_any_leak_alone": {"permittivity": 0.006, "inverse_capacitance_m2_per_F": 0.05}, "electronic_permittivity": 4.23, "inverse_interface_capacitance_m2_per_F": -0.9, "added_oxide_thickness_A": -0.3}, "bulk_crystal": {"method": "The dielectric response of the film's bulk crystal in r²SCAN+rVV10, along the film's normal, at 0 K and in a fixed cell", "program": "our DFT code", "known_error": "Against measurements, the electronic value was 5% too high on average (41 crystals). The static one was a median of 5% off (43), but up to 60% too high where a mode is soft, and over three times too high in rutile.", "warnings": ["Some of these results are doubtful; see the notes after them."], "pressure_at_this_lattice_GPa": -0.7, "static_permittivity": 49.4, "electronic_permittivity": 4.23, "notes_on_the_results": {"warnings": ["The static dielectric tensor may be off by 0.2% because a polar mode is soft. Rerun with .accuracy('high') and without any SCF tolerance, then compare the two tensors."]}}, "structure": {"about": "As relaxed above. The first 70 atoms are the film's.", "cell_in_the_plane_A": [[5.572, 0.0], [0.0, 5.766]], "symbols": "Ca Ca O O O O Zr Zr O O Ca Ca O O O O Zr Zr O O Ca Ca O O O O Zr Zr O O Ca Ca O O O O Zr Zr O O Ca Ca O O O O Zr Zr O O Ca Ca O O O O Zr Zr O O Ca Ca O O O O Zr Zr O O Cu Cu Cu Cu Cu Cu Cu Cu Cu Cu Cu Cu Cu Cu Cu Cu Cu Cu Cu Cu Cu Cu Cu Cu Cu Cu Cu Cu Cu Cu", "positions_A": "2.92 0.33 42.94; 5.43 3.21 42.94; 3.32 2.56 43.11; 5.02 5.44 43.11; 1.04 1.74 41.61; 1.73 4.62 41.61; 0.01 -0.01 41.18; 2.76 2.87 41.18; 4.53 3.93 40.76; 3.82 1.05 40.76; 2.85 5.44 39.14; 5.50 2.55 39.14; 2.18 3.10 39.15; 0.59 0.22 39.15; 3.88 1.13 37.62; 4.47 4.01 37.62; 2.78 2.86 37.16; 0.00 -0.03 37.16; 1.69 4.59 36.70; 1.09 1.71 36.70; 2.71 0.27 35.16; 0.07 3.16 35.16; 3.39 2.61 35.16; 4.96 5.50 35.16; 1.10 1.70 33.62; 1.68 4.59 33.63; 0.00 -0.03 33.17; 2.78 2.86 33.17; 4.47 4.01 32.71; 3.88 1.12 32.71; 2.86 5.44 31.17; 5.49 2.55 31.17; 2.18 3.10 31.17; 0.60 0.22 31.17; 3.88 1.12 29.63; 4.47 4.01 29.63; 2.79 2.85 29.17; 0.00 -0.03 29.17; 1.69 4.59 28.72; 1.10 1.70 28.72; 2.71 0.27 27.18; 0.08 3.15 27.18; 3.39 2.61 27.18; 4.96 5.49 27.18; 1.10 1.70 25.65; 1.68 4.58 25.65; 0.00 -0.03 25.19; 2.79 2.85 25.18; 4.47 4.01 24.72; 3.89 1.13 24.72; 2.87 5.44 23.18; 5.49 2.55 23.18; 2.18 3.10 23.19; 0.62 0.21 23.19; 3.91 1.14 21.66; 4.46 4.02 21.66; 2.78 2.85 21.20; 0.02 5.73 21.21; 1.70 4.59 20.74; 1.10 1.71 20.74; 2.70 0.25 19.14; 0.09 3.14 19.14; 3.40 2.62 19.18; 4.97 5.50 19.20; 1.17 1.59 17.73; 1.62 4.46 17.73; 5.54 -0.01 17.26; 2.81 2.88 17.24; 4.55 3.92 16.89; 3.81 1.01 16.89; 1.98 1.20 6.00; 2.54 2.93 7.71; 1.98 1.20 9.48; 2.52 2.94 11.27; 2.01 1.15 12.99; 2.48 2.97 14.52; 3.09 4.66 6.00; 3.65 0.62 7.71; 3.08 4.66 9.48; 3.66 0.63 11.23; 3.14 4.70 13.02; 3.61 0.75 14.93; 5.32 0.04 6.00; 0.31 1.77 7.71; 5.32 0.04 9.47; 0.32 1.76 11.25; 5.28 0.05 13.08; 0.40 1.74 14.73; 0.86 3.50 6.00; 1.42 5.23 7.71; 0.86 3.50 9.48; 1.41 5.23 11.25; 0.78 3.54 12.99; 1.42 5.20 14.71; 4.21 2.35 6.00; 4.77 4.08 7.71; 4.21 2.36 9.49; 4.75 4.09 11.23; 4.23 2.34 13.01; 4.73 4.02 14.91"}, "run_times": ["structure search with the learned potential PET-MAD and D3 (100 atoms): 140 s on 16 vCPUs (Intel Xeon).", "r²SCAN+rVV10 relaxation of the stack in our DFT code (100 atoms): 584 s on 16 vCPUs (AMD EPYC).", "r²SCAN+rVV10 gating of the stack with frozen ions in our DFT code (100 atoms): 1,139 s on 16 vCPUs (AMD EPYC).", "r²SCAN+rVV10 gating of the stack with relaxed ions in our DFT code (100 atoms): 1,941 s on 32 vCPUs (AMD EPYC).", "r²SCAN+rVV10 dielectric response of the bulk crystal in our DFT code (20 atoms): 109 s on 16 vCPUs (AMD EPYC)."]}